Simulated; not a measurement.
{"formula": "HfNbMn", "space_group": "Imma", "property": "relaxed structure and formation energy", "method": {"name": "r²SCAN", "program": "dft", "known_error": "On magnetic metals in our tests, it missed measured formation enthalpies by 0.08 eV per atom and volumes by 2% on average. Its competing phases and elements may have used any of our builds. Put on one zero, their energies agreed within 0.13 meV per atom in nine of ten, but about one magnetic run in fifty ended in another state."}, "notes": ["A learned potential took the relaxation's first steps, and DFT finished it. No distortion of lower symmetry was looked for, except any that an order of spins or orbitals brings, so the crystal may be unstable against one.", "The values with spin–orbit coupling rest on a further run, with no atom moved and the spins started along c. All the others leave it out.", "The hull is built from a list of measured and predicted phases of these elements, in the same method. Most of those were relaxed by a learned potential and then loosely by DFT, which in a few left the potential's cell as it was.", "In our tests the cohesive energies of 22 transition metals missed by 0.4 eV per atom on average, and a compound carries its elements' errors in proportion.", "The states at the Fermi level are averaged over about 0.1 eV.", "The formation energy is relative to hcp Hf, bcc Nb and antiferromagnetic δ-Mn (lower in r²SCAN than its usual form).", "Our list of phases has no other structure of this formula, so none was compared.", "r²SCAN can give a metal moments that are too large, or that the real one lacks, and can choose the wrong order."], "values": {"formation_energy_eV_per_atom": -0.046, "energy_above_hull_meV_per_atom": 50, "cohesive_energy_eV_per_atom": 5.39, "band_gap_eV": 0.0, "states_at_fermi_level_per_eV_per_atom": 0.6, "unenhanced_sommerfeld_coefficient_mJ_per_K2_per_mol_of_atoms": 1.42, "density_g_per_cm3": 10.16, "volume_Å3_per_atom": 17.79, "magnetic_order": "antiferromagnetic", "kind_of_order_is_decided_in_this_method": true, "net_moment_μB_per_formula_unit": 0.0, "formation_energy_with_spin_orbit_eV_per_atom": -0.048, "band_gap_with_spin_orbit_eV": 0.0, "states_at_fermi_level_with_spin_orbit_per_eV_per_atom": 0.62, "dimensions_of_bonding": 3, "is_polar": false, "nearest_neighbours_Å": {"Mn–Mn": 2.62, "Nb–Nb": 2.67, "Hf–Nb": 3.09}, "neighbours": {"Hf": "6 Nb (4 at 3.09 and 2 at 3.17 Å), 6 Mn (4 at 3.12 and 2 at 3.14 Å) and 4 Hf (2 at 3.26 and 2 at 3.27 Å)", "Nb": "2 Nb at 2.67 Å, 4 Mn at 2.67 Å and 6 Hf (4 at 3.09 and 2 at 3.17 Å) [icosahedron]", "Mn": "2 Mn at 2.62 Å, 4 Nb at 2.67 Å and 6 Hf (4 at 3.12 and 2 at 3.14 Å) [icosahedron]"}, "lowest_mixture_of_other_formulas": [{"formula": "HfMn2", "space_group": "P6_3/mmc", "share_of_atoms": 0.5, "formation_energy_eV_per_atom": -0.192, "structure_is_from": "the Materials Project"}, {"formula": "Nb", "share_of_atoms": 0.333}, {"formula": "Hf", "share_of_atoms": 0.167}], "energy_above_that_mixture_meV_per_atom": 50}, "structure": {"cell": {"a": 5.249, "b": 5.33, "c": 7.629}, "sites": [["Hf", "4e", 0, 0.25, 0.6236], ["Nb", "4a", 0, 0, 0], ["Mn", "4c", 0.25, 0.25, 0.25]], "relaxed_in": "r²SCAN", "before_relaxation": {"source": "a calculated one from the Alexandria database", "space_group": "Imma", "cell": {"a": 5.237, "b": 5.515, "c": 7.101}, "sites": [["Hf", "4e", 0, 0.25, 0.6152], ["Nb", "4a", 0, 0, 0], ["Mn", "4c", 0.25, 0.25, 0.25]]}}, "run_times": {"relaxation_and_ground_state": ["The learned potential PET-OMat, first guess at the structure, which DFT may not use (6 atoms): 8 s on 4 vCPUs (Intel Xeon).", "r²SCAN single point, 9 runs (6 atoms, spin-polarised): from 24 s (108 k-points) to 60 s (500 k-points, light settings) on 4 vCPUs (AMD EPYC), summing to 6.5 min.", "r²SCAN relaxation, 7 runs (spin-polarised): from 16 s (6 atoms, 7×7×7 k-mesh, 7 steps) to 43 s (12 atoms, 200 k-points, 7 steps) on 16 vCPUs (AMD EPYC), summing to 3.3 min.", "r²SCAN single point, 7 runs (6 atoms): from 11 s (432 k-points, light settings) to 28 s (7×7×7 k-mesh, spin-polarised, light settings) on 4 vCPUs (AMD EPYC), summing to 2.4 min.", "r²SCAN single point, 22 runs (spin-polarised): from 8 s (12 atoms, 216 k-points, light settings) to 32 s (12 atoms, 420 k-points) on 16 vCPUs (AMD EPYC), summing to 7.3 min.", "r²SCAN single point with band energies (12 atoms, 420 k-points, bands at 205 k-points, spin-polarised): 44 s on 16 vCPUs (AMD EPYC).", "r²SCAN single point with density of states (12 atoms, 96 k-points, 768-point k-mesh for the density of states, spin-polarised): 25 s on 16 vCPUs (AMD EPYC).", "r²SCAN+SOC single point with density of states (12 atoms, 96 k-points, 768-point k-mesh for the density of states): 80 s on 16 vCPUs (AMD EPYC).", "Together these used 4.1 vCPU-hours."]}}